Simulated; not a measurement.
{"formula": "Sr2AgIn2", "space_group": "C2/m", "property": "Bader charges", "method": {"name": "r²SCAN, with Bader's analysis of the density", "program": "our DFT code", "known_error": "In our tests on over 100 crystals, our DFT code's and VASP's mean charges of an element differed by 0.01 e in the median, and by about 0.3 e at most, in perchlorates, where our DFT code's match a calculation with all the electrons."}, "notes": ["Sites are numbered by element in the order of the structure's list, and are given only where an element's atoms differ by 0.05 e or more.", "A Bader charge is not an oxidation state: in a salt it's usually smaller, and in an alloy it also counts how the atoms share the space.", "Our own script averages the atoms' charges, and gives any maximum of the density on a bond between two like atoms of a non-metal or metalloid to those atoms.", "Electrons between the atoms, as in an electride, count as an atom's unless the density has a maximum there."], "values": {"mean_charges_e": {"Sr": 1.33, "Ag": -0.87, "In": -0.89}, "charges_of_unlike_sites_e": {"In1": -0.51, "In2": -1.28}, "mean_basin_volumes_Å3": {"Sr": 22.6, "Ag": 30.6, "In": 39.6}}, "structure": {"cell": {"a": 11.538, "b": 4.985, "c": 12.161, "beta": 117.65}, "sites": [["Sr", "4i", 0.0136, 0, 0.3334], ["Sr", "4i", 0.1947, 0, 0.1133], ["Ag", "4i", 0.2758, 0, 0.651], ["In", "4i", 0.3525, 0, 0.4385], ["In", "4i", 0.4903, 0, 0.115]], "relaxed_in": "r²SCAN", "starting_structure": "a calculated one from the Alexandria database"}, "ground_state": {"method": "r²SCAN", "program": "our DFT code", "energy_above_hull_meV_per_atom": 36, "magnetic_order": "none"}, "run_times": {"this_property": ["Our DFT code, r²SCAN single point with Bader charges (10 atoms, 300 k-points): 15 s on 16 vCPUs (AMD EPYC)."]}}